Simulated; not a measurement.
{"material": "amorphous SiO₂/largely crystalline HfO₂ with an oxide layer of 75% Lu and 25% Be", "family": "dipole layers between amorphous silica and largely crystalline hafnia", "design": {"dopant": "Lu", "codopant": "Be", "share": 25}, "added_cations_1e14_per_cm2": {"Be": 1.81, "Lu": 5.44}, "method": "Learned potentials made this structure. NEP89 quenched the two films, and PET-MAD relaxed them, and then, with every mass set to 25 u, melted the middle of the stack at 5000 K, held it at 3200 K for 4.5 ps, cooled it to 1400 K in 9 ps and then to 100 K, and relaxed it. r²SCAN at 500 eV (PAW, Γ point, dipole correction) then relaxed it for up to 12 steps, towards 0.12 eV/Å. Atoms tagged 0 stayed where the potentials put them, and those tagged 2 moved as one body. The undoped stacks' and crystalline oxides' values were calculated beforehand in the DFT code, with the same PAW files. A threshold shift is the vacuum step of a blank, which is the same stack with a layer of HfO₂, less this stack's.", "check_against_measurements": "This method missed its check: for six elements, differences between mean shifts were 0.32 V off, where 0.25 was allowed and predicting no change gives 0.44. That supports a large change's direction, and not its size. The other quantities are unchecked. No measured shift was compared for Be. No measured shift was compared for Lu.", "limits": "There is no silicon channel, gate metal or fixed charge, and the layer was put at the interface by hand. The potentials have no explicit long-range electrostatics. PET-MAD's energies favour large dipoles more than r²SCAN's do, so it probably exaggerates differences between layers. The slab's free faces can set its gap. The melt's height is fixed by an assumed volume for each oxide, which the added thickness mostly repeats.", "note": "This is one small glass. Its step scatters from glass to glass by 0.6 to 1.2 V, depending on the layer, so only the mean of many is a prediction. A state's shares are as the DFT code divides it among the atoms, and another division would give other shares.", "zero_of_the_shifts": "The blank only adds HfO₂ to HfO₂, which should shift nothing, yet its vacuum step lies 0.26 ± 0.05 V from that of the stack with no layer, for an unknown cause. So the zero of these shifts is unsure by about that much, and those from the blank were mostly more negative than the measured ones. This layer's mean shift is negative from the blank and positive from the stack with no layer, so the calculation doesn't show which way it moves a threshold.", "threshold_shift_of_all_cells_V": {"mean": -0.246, "standard_error": 0.077, "cells": 128, "mean_from_the_stack_with_no_layer": 0.019}, "r2SCAN": {"vacuum_step_hafnia_less_silica_eV": -1.749, "slab_gap_eV": 3.916, "highest_filled_state_shares": {"Si": 0.04, "O": 0.91, "Hf": 0.0, "Lu": 0.05, "Be": 0.0}, "lowest_empty_state_shares": {"Si": 0.01, "O": 0.42, "Hf": 0.51, "Lu": 0.06, "Be": 0.0}, "threshold_shift_V": -0.03, "largest_force_left_eV_per_angstrom": 0.113, "dopants": {"Be": {"effective_coordination_number": 2.91, "oxygen_bond_angstrom": 1.54, "share_of_its_oxygens_on_Si": 0.5, "share_of_its_oxygens_on_Hf": 0.83}, "Lu": {"effective_coordination_number": 4.9, "oxygen_bond_angstrom": 2.169, "share_of_its_oxygens_on_Si": 0.52, "share_of_its_oxygens_on_Hf": 0.72}}, "Si_O_Si_bridges": 37, "oxygens_on_one_Si": 22, "O_O_bonds": 0}, "structure_from_the_learned_potentials": {"cell_angstrom": [10.5, 10.5, 29.0], "elements": "Si O O Si O O O O O O O O O O Si O O O O Si O Si O Si O O O Si O O Si O Si Si O O O O O Si O O Si Si Si Si Si O O O O O O Si Si O O O Si Si Si Si O O O O O O Si Si O O O O O Hf O O Hf Hf O O O Hf Hf O Hf O Hf O O Hf O O O O O O O O O O Hf Hf O Hf O Hf Hf Hf O O Hf O O O O O O O O Hf O O O O O O Hf O O Hf O Hf Hf O Hf O Hf Hf Hf O O O O O O O Lu Lu Lu O O O O Be Lu O Lu Be Lu O O", "tags": "0110000011001011011111110101001001100110111010111110011011000011000001101222211212122212221112222212212111211111211122111211212112221111222121221111111111111111111", "positions_angstrom": [[5.218, 5.362, 8.127], [3.85, 0.1, 15.467], [8.11, 3.831, 9.423], [4.324, 3.213, 6.238], [1.137, 1.319, 6.053], [6.629, 0.207, 6.256], [0.399, 10.289, 8.208], [4.559, 6.758, 7.568], [1.026, 0.255, 14.692], [4.4, 7.254, 11.635], [2.836, 3.386, 5.596], [2.194, 7.564, 6.783], [1.007, 8.112, 9.905], [7.838, 1.337, 8.373], [1.74, 3.856, 9.231], [9.842, 5.989, 10.083], [4.456, 1.588, 6.366], [9.05, 9.019, 9.965], [3.765, 8.597, 17.159], [9.136, 1.94, 12.39], [5.46, 5.747, 9.699], [4.576, 9.665, 9.515], [2.162, 1.865, 12.688], [6.482, 1.482, 14.157], [0.028, 6.51, 5.635], [8.446, 1.79, 10.961], [10.154, 7.907, 7.789], [0.906, 6.491, 10.092], [5.563, 3.87, 5.362], [4.366, 4.037, 7.66], [3.454, 8.205, 18.712], [4.326, 9.26, 6.415], [7.028, 4.199, 6.063], [9.461, 4.656, 9.203], [9.571, 7.827, 12.249], [3.38, 8.829, 8.78], [7.637, 2.713, 6.272], [5.7, 8.516, 9.743], [4.086, 10.477, 10.777], [1.472, 2.885, 6.332], [0.954, 1.019, 17.348], [7.65, 9.529, 12.253], [0.727, 7.51, 17.594], [0.607, 7.782, 6.465], [1.314, 0.541, 13.079], [0.201, 0.11, 6.586], [8.334, 8.398, 11.336], [5.361, 1.829, 13.12], [9.132, 9.146, 14.559], [9.284, 6.428, 14.463], [7.228, 7.173, 11.141], [1.792, 2.91, 7.924], [9.182, 0.542, 6.275], [5.67, 7.136, 10.594], [7.526, 2.3, 9.696], [9.522, 5.233, 7.685], [6.002, 2.383, 10.128], [1.753, 5.514, 9.04], [10.381, 8.952, 9.021], [7.81, 1.194, 6.771], [5.103, 0.162, 6.808], [3.623, 8.076, 7.354], [0.175, 3.643, 9.732], [9.874, 3.388, 12.713], [5.194, 0.178, 8.415], [0.514, 9.245, 5.751], [6.644, 5.122, 7.358], [0.252, 3.848, 5.859], [9.777, 5.136, 6.097], [9.881, 7.779, 13.845], [2.7, 3.414, 10.456], [8.309, 4.967, 5.376], [1.845, 7.76, 18.832], [5.45, 8.414, 21.814], [5.452, 5.694, 21.629], [1.954, 6.949, 23.211], [1.953, 5.695, 21.629], [8.831, 10.082, 17.668], [6.236, 5.686, 16.537], [5.448, 1.694, 23.203], [8.938, 4.023, 18.002], [3.698, 0.4, 23.567], [1.825, 4.098, 17.859], [7.199, 9.531, 22.1], [0.201, 4.286, 22.117], [1.948, 3.169, 21.821], [2.303, 4.792, 15.751], [7.197, 2.841, 23.637], [8.947, 1.694, 23.205], [8.95, 3.172, 21.824], [3.501, 1.37, 18.546], [9.948, 0.07, 16.166], [7.216, 9.784, 20.012], [7.199, 8.095, 23.633], [1.944, 0.445, 21.616], [8.954, 5.7, 21.635], [8.947, 0.447, 21.616], [1.952, 8.416, 21.813], [3.139, 2.984, 15.754], [0.198, 2.84, 23.638], [5.448, 0.443, 21.615], [6.685, 10.346, 14.562], [3.7, 4.284, 22.11], [1.561, 0.751, 19.375], [0.148, 4.712, 19.991], [5.482, 5.254, 19.511], [3.702, 8.097, 23.632], [0.207, 3.019, 17.57], [5.39, 9.418, 15.949], [2.63, 7.736, 12.513], [0.212, 9.876, 19.898], [3.776, 4.326, 20.015], [5.451, 6.947, 23.212], [7.248, 4.501, 20.078], [5.701, 3.999, 17.763], [1.002, 7.826, 14.004], [7.197, 0.399, 23.572], [3.704, 5.652, 23.584], [0.562, 8.895, 16.776], [0.03, 1.965, 19.46], [7.485, 4.427, 15.739], [3.701, 9.532, 22.096], [6.878, 6.319, 18.291], [3.729, 9.431, 19.766], [7.201, 5.652, 23.59], [4.14, 6.784, 19.095], [8.951, 8.418, 21.822], [9.094, 1.961, 16.368], [8.93, 5.5, 19.401], [5.451, 3.168, 21.818], [0.208, 5.653, 23.593], [1.947, 1.694, 23.204], [9.948, 6.876, 18.318], [4.164, 1.7, 16.644], [7.415, 2.813, 17.232], [5.729, 0.121, 17.384], [0.202, 9.534, 22.098], [0.196, 0.399, 23.573], [8.953, 6.95, 23.218], [8.82, 0.356, 19.47], [7.2, 4.286, 22.115], [3.663, 7.885, 14.274], [3.698, 2.841, 23.633], [0.205, 8.097, 23.631], [0.376, 3.933, 15.73], [8.011, 1.915, 13.642], [4.307, 5.622, 15.819], [6.124, 2.093, 15.68], [1.485, 3.889, 12.273], [5.498, 0.489, 19.452], [4.333, 1.927, 11.289], [7.342, 1.75, 18.93], [5.947, 7.482, 15.537], [2.091, 9.676, 12.584], [1.585, 6.219, 11.545], [7.853, 9.624, 13.725], [9.252, 4.397, 14.566], [1.584, 6.569, 16.603], [2.098, 5.478, 19.433], [4.531, 6.915, 15.035], [2.21, 9.049, 15.383], [10.265, 0.774, 12.524], [2.188, 5.024, 13.826]]}, "structure_after_r2SCAN": {"cell_angstrom": [10.5, 10.5, 29.0], "elements": "Si O O Si O O O O O O O O O O Si O O O O Si O Si O Si O O O Si O O Si O Si Si O O O O O Si O O Si Si Si Si Si O O O O O O Si Si O O O Si Si Si Si O O O O O O Si Si O O O O O Hf O O Hf Hf O O O Hf Hf O Hf O Hf O O Hf O O O O O O O O O O Hf Hf O Hf O Hf Hf Hf O O Hf O O O O O O O O Hf O O O O O O Hf O O Hf O Hf Hf O Hf O Hf Hf Hf O O O O O O O Lu Lu Lu O O O O Be Lu O Lu Be Lu O O", "tags": "0110000011001011011111110101001001100110111010111110011011000011000001101222211212122212221112222212212111211111211122111211212112221111222121221111111111111111111", "positions_angstrom": [[5.218, 5.362, 8.127], [3.992, -0.023, 15.363], [8.17, 3.811, 9.453], [4.324, 3.213, 6.238], [1.137, 1.319, 6.053], [6.629, 0.207, 6.256], [0.399, 10.289, 8.208], [4.559, 6.758, 7.568], [1.108, 0.17, 14.586], [4.484, 7.211, 11.605], [2.836, 3.386, 5.596], [2.194, 7.564, 6.783], [1.02, 8.117, 9.894], [7.838, 1.337, 8.373], [1.794, 3.886, 9.195], [9.875, 5.998, 10.064], [4.456, 1.588, 6.366], [9.052, 8.987, 9.946], [3.846, 8.401, 17.024], [9.228, 1.798, 12.31], [5.481, 5.707, 9.692], [4.618, 9.625, 9.498], [2.243, 1.782, 12.578], [6.622, 1.32, 14.09], [0.028, 6.51, 5.635], [8.484, 1.7, 10.911], [10.154, 7.907, 7.789], [0.94, 6.495, 10.058], [5.563, 3.87, 5.362], [4.366, 4.037, 7.66], [3.59, 7.945, 18.563], [4.326, 9.26, 6.415], [7.028, 4.199, 6.063], [9.5, 4.655, 9.204], [9.634, 7.715, 12.189], [3.38, 8.829, 8.78], [7.637, 2.713, 6.272], [5.74, 8.467, 9.686], [4.185, 10.407, 10.796], [1.472, 2.885, 6.332], [1.112, 0.765, 17.23], [7.725, 9.438, 12.219], [0.853, 7.279, 17.489], [0.607, 7.782, 6.465], [1.406, 0.451, 12.981], [0.201, 0.11, 6.586], [8.39, 8.31, 11.3], [5.508, 1.716, 13.068], [9.236, 8.994, 14.486], [9.433, 6.282, 14.397], [7.281, 7.098, 11.098], [1.792, 2.91, 7.924], [9.182, 0.542, 6.275], [5.73, 7.098, 10.552], [7.557, 2.288, 9.693], [9.522, 5.233, 7.685], [6.039, 2.403, 10.126], [1.78, 5.536, 8.981], [10.381, 8.952, 9.021], [7.81, 1.194, 6.771], [5.103, 0.162, 6.808], [3.623, 8.076, 7.354], [0.245, 3.677, 9.762], [9.953, 3.25, 12.629], [5.194, 0.178, 8.415], [0.514, 9.245, 5.751], [6.644, 5.122, 7.358], [0.252, 3.848, 5.859], [9.777, 5.136, 6.097], [9.996, 7.641, 13.77], [2.784, 3.423, 10.384], [8.309, 4.967, 5.376], [1.985, 7.517, 18.721], [5.609, 8.114, 21.667], [5.61, 5.395, 21.483], [2.113, 6.649, 23.064], [2.112, 5.396, 21.483], [8.97, 9.794, 17.557], [6.326, 5.466, 16.399], [5.607, 1.394, 23.056], [9.109, 3.795, 17.872], [3.858, 0.101, 23.421], [2.007, 3.788, 17.733], [7.358, 9.232, 21.953], [0.36, 3.987, 21.97], [2.107, 2.869, 21.674], [2.431, 4.562, 15.623], [7.356, 2.541, 23.49], [9.106, 1.394, 23.059], [9.109, 2.872, 21.678], [3.666, 1.114, 18.454], [10.052, -0.157, 16.064], [7.375, 9.492, 19.875], [7.358, 7.796, 23.487], [2.103, 0.145, 21.47], [9.113, 5.4, 21.489], [9.106, 0.147, 21.47], [2.111, 8.116, 21.666], [3.299, 2.77, 15.616], [0.357, 2.54, 23.492], [5.608, 0.143, 21.469], [6.793, 10.19, 14.488], [3.859, 3.984, 21.963], [1.706, 0.496, 19.249], [0.298, 4.438, 19.838], [5.629, 4.983, 19.364], [3.861, 7.797, 23.485], [0.366, 2.758, 17.449], [5.48, 9.208, 15.79], [2.72, 7.654, 12.459], [0.366, 9.613, 19.758], [3.924, 4.064, 19.877], [5.61, 6.648, 23.066], [7.399, 4.224, 19.93], [5.787, 3.732, 17.619], [1.11, 7.729, 13.936], [7.356, 0.099, 23.426], [3.862, 5.352, 23.438], [0.711, 8.662, 16.66], [0.171, 1.701, 19.342], [7.617, 4.233, 15.641], [3.86, 9.232, 21.949], [7.017, 6.041, 18.149], [3.906, 9.137, 19.641], [7.36, 5.353, 23.443], [4.293, 6.52, 18.901], [9.11, 8.118, 21.675], [9.217, 1.707, 16.301], [9.084, 5.253, 19.274], [5.61, 2.868, 21.671], [0.367, 5.353, 23.446], [2.106, 1.394, 23.057], [10.062, 6.668, 18.222], [4.343, 1.556, 16.567], [7.583, 2.615, 17.154], [5.884, -0.159, 17.249], [0.361, 9.234, 21.951], [0.354, 0.099, 23.426], [9.112, 6.651, 23.071], [8.962, 0.084, 19.335], [7.359, 3.986, 21.968], [3.78, 7.776, 14.231], [3.857, 2.542, 23.487], [0.364, 7.797, 23.485], [0.504, 3.682, 15.62], [8.16, 1.721, 13.596], [4.392, 5.426, 15.683], [6.283, 1.913, 15.61], [1.529, 3.799, 12.142], [5.648, 0.201, 19.305], [4.386, 1.873, 11.289], [7.48, 1.481, 18.806], [6.058, 7.267, 15.43], [2.2, 9.587, 12.526], [1.649, 6.18, 11.485], [7.961, 9.497, 13.674], [9.38, 4.245, 14.486], [1.672, 6.256, 16.557], [2.247, 5.218, 19.262], [4.621, 6.745, 14.955], [2.341, 8.996, 15.287], [10.375, 0.646, 12.376], [2.272, 4.875, 13.716]]}, "run_times": ["melt and quench of 2 cells with the learned potential PET-MAD, 64 runs (163 atoms): 2,660 to 5,688 s each on 4 vCPUs (AMD EPYC, Intel Xeon).", "r²SCAN relaxation, 128 runs (163 atoms): 134 to 571 s each on 16 vCPUs (AMD EPYC, Intel Xeon).", "HSE06 single point, 4 runs (163 atoms): 427 to 854 s each on 16 vCPUs (AMD EPYC, Intel Xeon)."]}